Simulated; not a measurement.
{"formula": "Sr2MnSi2O7", "space_group": "P-42_1m", "property": "surface energy and band edges", "of": {"face": "(1 1 0)", "termination": "half a plane of Mn, with 2 O at 0.68 Å beneath it as cut"}, "method": {"name": "r²SCAN+U (U = 1.7 eV on Mn) on a slab, with HSE06 for the band edges that are marked so", "program": "dft", "known_error": "Magnets with a gap are untested, and on ten faces of other crystals ionisation energies were on average 0.8 eV too low in r²SCAN and 0.4 eV off in HSE06, and up to 1.7 and 1.1 too low. No slab in those tests had a U."}, "notes": ["The slab was started in the crystal's magnetic order, and no other was tried at the face.", "The band edges are the crystal's own, and leave out the face's states in the gap.", "The moments are sizes, for each element's outermost atoms, however deep those lie. Each is within a sphere whose radius is about 0.4 of its atom's shortest bond, so a change in that bond at the face changes the value by that alone.", "The cut leaves half of one plane on each side, and a face that ends in a whole plane can have very different values.", "The cut breaks 10.1 Sr–O (2.56 to 2.59 Å) and 6.7 Mn–O (2.03 Å) bonds per nm², for the two new faces together.", "With a U, the d or f electrons at a face may have several states, and no other was sought.", "The slab is bare and stoichiometric. A learned potential (PET-OMat) chose its cut and starting positions, from which r²SCAN+U relaxed it, with its middle held. A reconstruction may have been missed.", "The remaining notes are on the crystal's structure and ground state.", "In our tests on oxides of divalent Mn or Ni, the gap in r²SCAN with a U was mostly too narrow, by up to 1.8 eV.", "r²SCAN+U can choose the wrong magnetic order, or give one to a crystal that really has none."], "caution": "Some of these results are doubtful; see the notes after them.", "values": {"surface_energy_J_per_m2": 1.19, "ionisation_energy_eV": 4.68, "electron_affinity_eV": 1.28, "ionisation_energy_hse06_eV": 5.29, "electron_affinity_hse06_eV": 0.95, "gap_at_face_eV": 2.76, "filled_surface_states_above_valence_top_eV": 0.45, "empty_surface_states_below_conduction_bottom_eV": 0.19, "tensile_surface_stress_averaged_over_directions_N_per_m": 0.7, "outer_atoms_move_out_from_slab_middle_A": {"Mn": -0.53}, "moment_within_spheres_of_topmost_atoms_μB": {"Mn": 4.07}, "their_moment_within_spheres_in_the_crystal_μB": {"Mn": 4.05}}, "structure": {"cell": {"a": 8.143, "c": 5.157}, "sites": [["Sr", "4e", 0.1665, 0.6665, 0.4938], ["Mn", "2a", 0, 0, 0], ["Si", "4e", 0.3633, 0.8633, 0.0616], ["O", "2c", 0, 0.5, 0.8336], ["O", "4e", 0.3601, 0.8601, 0.7511], ["O", "8f", 0.0784, 0.196, 0.7915]], "relaxed_in": "r²SCAN+U (U = 1.7 eV on Mn)", "starting_structure": "a measured one from the Crystallography Open Database", "slab": {"atoms": 144, "thickness_A": 17.3, "surface_cell": {"a": 10.31, "b": 11.52, "gamma": 90.0}}}, "ground_state": {"method": "r²SCAN+U", "program": "dft", "energy_above_hull_meV_per_atom": 0, "magnetic_order": "antiferromagnetic"}, "notes_on_the_results": {"notes": ["Relaxing moves Mn atoms by up to 1.9 Å, so the values are of a face that has rearranged, and may no longer end as it was cut.", "The lowest of the face's empty states lies only 1.47 eV under the vacuum level, and so may reach well outside the face.", "Another cut of this face gives 1.17 J/m², as the mean of its two sides."]}, "run_times": {"this_property": ["The learned potential PET-OMat, first guess at the structure, which DFT may not use (24 atoms): 8 s on 4 vCPUs (Intel Xeon).", "The learned potential PET-OMat, screening and relaxations of candidate slabs, 4 runs: from 3.8 min (at most 96 atoms, 1 face) to 10 min (at most 96 atoms, 9 faces) on 16 vCPUs (Intel Xeon), summing to 25 min.", "r²SCAN+U relaxation in a fixed cell, 8 runs (spin-polarised, cell with vacuum): from 85 s (48 atoms, 8 k-points, 7 steps) to 4.4 min (144 atoms, 4 k-points, 6 steps) on 16 vCPUs (AMD EPYC), summing to 20 min.", "r²SCAN+U single point, 14 runs (spin-polarised): from 20 s (24 atoms, 54 k-points) to 3.5 min (120 atoms, 9 k-points, cell with vacuum) on 16 vCPUs (AMD EPYC), summing to 19 min.", "r²SCAN+U single point, 2 runs (24 atoms, spin-polarised): 45 s (40 k-points) and 46 s (36 k-points) on 4 vCPUs (AMD EPYC).", "r²SCAN+U single point with band energies, 4 runs (spin-polarised, cell with vacuum): from 3.3 min (72 atoms, 8 k-points, bands at 22 k-points) to 8.7 min (120 atoms, 9 k-points, bands at 17 k-points) on 16 vCPUs (AMD EPYC), summing to 24 min.", "r²SCAN+U single point with band energies, 2 runs (24 atoms, bands at 1 k-point, spin-polarised): 16 s (16 k-points) and 24 s (36 k-points) on 4 vCPUs (AMD EPYC).", "HSE06 single point (24 atoms, 16 k-points, spin-polarised): 2.0 min on 16 vCPUs (AMD EPYC).", "HSE06 single point, 2 runs (48 atoms, 6 k-points, spin-polarised, cell with vacuum): 31 to 35 min each on 16 vCPUs (AMD EPYC).", "HSE06 single point (96 atoms, 4 k-points, spin-polarised, cell with vacuum): 4.7 h on 32 vCPUs (Intel Xeon).", "Together these used 193 vCPU-hours.", "These runs were for 4 cuts of its faces together."]}}